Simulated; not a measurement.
{"film": "amorphous In–Ga–Zn oxide (In:Ga:Zn = 1:3:6)", "defect": "one H in an oxygen vacancy", "method": "Plane-wave PAW DFT in VASP 6.6.1, with the potentials In_d, Ga_d_GW, Zn, O and H, at 450 eV, in a periodic amorphous cell of about 72 metal atoms, made self-consistent at the one k-point (¼, ¼, ¼). Each run begins with a rough one in PBEsol, which in a charged cell gives a BRMIX warning, as it starts from neutral atoms. Every run is a single point at a structure that r²SCAN relaxed in our DFT code, in a cell that a learned potential had quenched. A defect's structure is a minimum from a search about one site. It needn't be the lowest there, nor its charge the stable one. The cell has one defect for about 100 O, and a uniform background cancels any charge. Its O are matched to the perfect film's by the least movement, which also names any vacant site, and a distance from the defect is from the nearest of that site and its H. r²SCAN and LAK are meta-GGAs, and HSE06 is a screened hybrid. A shift is a core electron's binding energy, as XPS sees it, less its element's mean in the perfect cell. An initial-state shift has no hole, and is that of the depth of r²SCAN's 1s level, for the metals too. A shift with the hole comes from the cost in total energy of taking an electron from one atom's O 1s, In 3d, Ga 2p or Zn 2p shell and out of the cell, while the valence electrons relax, without spin, and the atoms and the other core electrons are held. That cost less the 1s level's depth is set against its mean over eight O, or two atoms of that metal, drawn at random from the perfect cell, and the difference is added to the initial-state shift. A defect's cell is aligned with the perfect one on the levels of the half of the atoms that lie furthest from the defect. The atoms described are any hydroxyl's O, the nearest metal to any H on metal and, where electrons are trapped, the nearby metal or pair of metals whose spheres gain most s electrons in r²SCAN. Beside an H, those must also match the metals that hold the electrons in our DFT code. If that leaves no O or no metal, the most changed one is added, which is that within 4 Å whose 1s level the defect moves most, up or down. In, Ga and Zn count as bonded to O within 2.65, 2.35 and 2.5 Å, and to H within 2.45, 2.2 and 2.25, and H to O within 1.3.", "film's_making": "The film is modelled by 8 cubic, periodic and stoichiometric cells of 154 atoms, with no surface and no hydrogen of their own. A learned potential cooled each from a melt, at 10 K/ps from 1,900 to 700 K, at no pressure. r²SCAN relaxed the cells to zero pressure, though a cube keeps a shear stress of about 1 GPa, and aged them: it put a vacancy (neutral, and +2) or a proton at each O, or a hydride beside each metal atom, relaxed, undid that and relaxed again, and kept any form that was over 0.04 eV lower with no O–O or metal–metal bond. A wider search can still find lower ones. A sputtered or ALD film isn't made so, and its structure may differ.", "known_errors": "An initial-state shift can have the wrong sign beside a defect: in our first 450 or so defects, r²SCAN's hole added 0.4 to 1.0 eV at a hydroxyl, and took 0.3 to 1.0 eV from a metal with trapped electrons, 0.2 ± 0.1 from a hydride's metal and 0.1 ± 0.2 from an O beside a vacancy. Beside a charged defect that was alone, with no free carriers, the shifts would be roughly 0.2 eV higher for each positive charge and lower for each negative one, which can be 100% of them, and that isn't added. The few drawn atoms leave the zero of the shifts with a hole unsure by about 0.04 eV, or 8% of a shift of 0.5 eV. In five defects' cells, a cutoff of 600 eV or four k-points moved r²SCAN's shifts by at most 0.01 eV, or 2% of their mean size. Between gases, such shifts were within about 5% of those of PySCF with all electrons, though each metal had only two or three gases. No larger cell was tried, and no second code has repeated a film.", "lab_check": "Against hydroxyls' measured O 1s shifts in eight crystalline hydroxides and oxyhydroxides, r²SCAN's were 14% (0.16 eV) off on average, mostly too small, which passes our bar of 25%. LAK's and HSE06's were 12% off. In amorphous InGaZnO₄, ZnGa₂O₄ and ZnAl₂O₄, seven separations of O 1s from a metal's line, less the same in that metal's own oxide, were 92% (0.23 eV) off in r²SCAN, which misses that bar, though the sources themselves scatter by 0.1 to 0.3 eV. The shifts of metal–metal bonds in GaSe and InSe had the right sign and were 33% too small, but are too few for a test. No shift at a vacancy or a hydride was checked.", "series": "XPS shifts: single H atoms in oxygen vacancies in amorphous In–Ga–Zn oxide (In:Ga:Zn = 1:3:6)", "cell": {"name": "cell 2, site 80", "atoms_with_no_defect": "In7 Ga21 Zn42 O84", "side_Å": 12.38, "film's_density_g/cm³": 5.44}, "charge": "−1", "hydrogen_is": "H on metal", "metals_about_the_vacant_site_in_the_perfect_film": "InGaZn2", "atoms_within_4_Å_of_the_defect_or_described_below,_by_their_numbers_in_this_cell,_xyz_in_Å": "the vacant site: -0.39 0.23 0.18; H 153: 0.00 0.00 0.00; Ga 7: 1.33 0.04 1.02; Zn 37: -0.45 -1.54 -0.74; Zn 56: -0.50 1.87 -1.42; O 113: 0.68 -1.14 2.30; O 134: 2.69 -0.24 -0.19; O 136: -2.33 -1.54 -0.91; In 2: -3.19 -0.10 0.60; O 101: 0.75 -1.73 -2.22; O 77: -2.05 1.13 -2.07; O 88: -0.12 3.21 -0.09; O 86: 1.21 1.51 -2.31; O 119: 1.87 1.55 1.87; Zn 29: 2.86 1.51 -1.22; Zn 62: -1.62 3.37 1.15; O 104: -0.90 -3.40 0.14; Ga 25: -0.83 -1.07 3.45; Zn 40: 0.45 -3.18 1.69; O 83: 2.16 -2.94 0.49; Zn 35: 1.17 -0.04 -3.49; O 70: -3.28 2.25 1.30; Zn 66: 1.70 3.22 0.84; In 3: 2.86 -2.01 -1.45; Zn 45: -2.61 1.49 2.97", "about_this_form": ["A wider search in r²SCAN has since found a lower form at this site and charge.", "In r²SCAN this form's highest filled level lies over the conduction edge or within 0.3 eV of it, so in a larger cell the band may take its electrons.", "Its H is bonded as at charge +1, and metals nearby trap the two further electrons. Except in Ga-rich films with no In, such forms nearly always lie over their site's form at +1 in HSE06, even with the Fermi level at the conduction edge."], "atoms": [{"line": "O 1s of atom 70", "is": "the most changed O within 4 Å", "neighbours_(and_how_many_O_each_metal_has)": "Zn at 1.93 Å (4 O), Zn at 1.95 Å (4 O), Zn at 2.01 Å (5 O), In at 2.45 Å (4 O)", "from_the_defect_Å": 3.71, "in_the_perfect_film": "Zn at 1.99 Å (4 O), Zn at 2.08 Å (4 O), In at 2.11 Å (5 O), Zn at 2.22 Å (5 O)", "moved_from_there_Å": 0.38, "initial-state_shift_in_r²SCAN_eV": -0.35, "of_which_the_change_from_the_perfect_film_eV": -0.82, "shift_with_the_hole_eV": {"r²SCAN": -1.02, "LAK": -1.1, "HSE06": -1.16}}, {"line": "Ga 2p of atom 7", "is": "the nearest metal to an H on metal", "neighbours": "O at 1.82, 1.84 and 1.86 Å; H at 1.67 Å; nearest metal Zn at 2.96 Å", "from_the_defect_Å": 1.67, "in_the_perfect_film": "O at 1.83, 1.85, 1.87 and 1.87 Å; nearest metal Zn at 2.97 Å", "moved_from_there_Å": 0.19, "initial-state_shift_in_r²SCAN_eV": 0.62, "of_which_the_change_from_the_perfect_film_eV": 0.64, "shift_with_the_hole_eV": {"r²SCAN": 0.32, "LAK": 0.33, "HSE06": 0.33}}, {"line": "In 3d of atom 2", "is": "a metal with a share of the trapped electrons", "neighbours": "O at 2.18, 2.25, 2.32 and 2.45 Å; nearest metal Zn at 2.91 Å", "from_the_defect_Å": 2.85, "in_the_perfect_film": "O at 2.08, 2.10, 2.11, 2.14 and 2.63 Å; nearest metal Zn at 3.01 Å", "moved_from_there_Å": 1.06, "s_electrons_gained_in_r²SCAN": 0.26, "initial-state_shift_in_r²SCAN_eV": 0.04, "of_which_the_change_from_the_perfect_film_eV": -0.24, "shift_with_the_hole_eV": {"r²SCAN": -0.99, "LAK": -1.0, "HSE06": -1.17}}], "other_atoms_within_4_Å": {"columns": "the atom (and its neighbours), its distance from the defect in Å, its initial-state shift in r²SCAN, and the change in that from the perfect film, in eV", "rows": ["Zn 37 (3 O and 1 H, was 4 O) 1.77 1.05 0.82", "Zn 56 (3 O, was 4 O) 2.29 0.49 0.86", "O 113 (Ga2Zn2) 2.66 0.68 0.15", "O 134 (InGaZn2, was InGaZn) 2.71 0.07 0.08", "O 136 (InGaZn2) 2.84 -0.07 -0.07", "O 101 (InGaZn2) 2.92 0.64 0.12", "O 77 (Zn3, was InZn2) 2.94 -0.71 -0.03", "O 88 (Zn4) 3.01 0.46 0.29", "O 86 (Zn4) 3.02 0.11 0.14", "O 119 (InGaZn) 3.07 0.12 0.13", "Zn 29 (4 O) 3.46 0.20 0.10", "Zn 62 (5 O) 3.51 -0.05 -0.15", "O 104 (GaZn3) 3.52 0.56 0.01", "Ga 25 (4 O) 3.55 0.35 0.08", "Zn 40 (5 O) 3.63 -0.04 0.04", "O 83 (InZn3) 3.68 -0.27 0.04", "Zn 35 (5 O) 3.68 -0.01 0.08", "Zn 66 (4 O) 3.71 0.04 0.12", "In 3 (6 O) 3.78 0.06 0.07", "Zn 45 (4 O) 3.79 0.04 -0.10"]}, "initial-state_shifts_in_r²SCAN_of_the_cell's_83_O": {"mean_change_from_the_perfect_film_of_the_11_within_4_Å_eV": 0.0, "greatest_eV": {"here": 0.82, "at_the_same_sites_in_the_perfect_film": 0.78}, "number_over_+0.8_eV": {"here": 1, "at_the_same_sites_in_the_perfect_film": 0}}, "rough_addition_to_the_shifts_beside_the_defect_if_it_were_alone,_with_no_background_or_free_carriers,_as_a_point_charge_in_the_film's_calculated_static_permittivity_eV": -0.23, "mean_seconds_for_one_hole_on_16_vCPUs,_with_the_last_two_starting_from_r²SCAN's_orbitals": {"the start in PBEsol": 253, "r²SCAN": 373, "LAK": 522, "HSE06": 2912}, "run_times": ["r²SCAN ground state, with core levels and field gradients, in VASP, 2 runs (154 atoms): 357 to 472 s each on 16 vCPUs (AMD EPYC, Intel Xeon).", "single points with a core hole in r²SCAN, then LAK, then HSE06, in VASP, 3 runs (154 atoms): 2,581 to 4,891 s each on 16 vCPUs (Intel Xeon).", "LAK ground state, with core levels and field gradients, in VASP (154 atoms): 753 s on 16 vCPUs (AMD EPYC).", "HSE06 ground state, with core levels and field gradients, in VASP (154 atoms): 2,829 s on 16 vCPUs (Intel Xeon)."]}